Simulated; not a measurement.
{"formula": "K2LiGaSb2", "space_group": "Ibam", "property": "Bader charges", "method": {"name": "r²SCAN+rVV10, with Bader's analysis of the density", "program": "our DFT code", "known_error": "In our tests on over 100 crystals, our DFT code's and VASP's mean charges of an element differed by 0.01 e in the median, and by about 0.3 e at most, in perchlorates, where our DFT code's match a calculation with all the electrons."}, "notes": ["A Bader charge is not an oxidation state: in a salt it's usually smaller, and in an alloy it also counts how the atoms share the space.", "Our own script averages the atoms' charges, and gives any maximum of the density on a bond between two like atoms of a non-metal or metalloid to those atoms.", "The values leave out spin–orbit coupling.", "The remaining notes are on the crystal's structure and ground state.", "Without spin–orbit coupling, a narrow gap in r²SCAN+rVV10 of a compound of Sb, Te, Hg or Tl can be too wide as well as too narrow.", "With spin–orbit coupling a gap in r²SCAN+rVV10 is usually too narrow, so it needn't be nearer the real one than the gap without."], "structure": {"cell": {"a": 6.67, "b": 15.668, "c": 6.783}, "sites": [["K", "8j", 0.2369, 0.1688, 0], ["Li", "4a", 0, 0, 0.25], ["Ga", "4b", 0.5, 0, 0.25], ["Sb", "8j", 0.2277, 0.4031, 0]], "relaxed_in": "r²SCAN+rVV10", "starting_structure": "a calculated one from the Open Quantum Materials Database"}, "values": {"mean_charges_e": {"K": 0.75, "Li": 0.87, "Ga": 0.3, "Sb": -1.33}, "mean_basin_volumes_Å3": {"K": 23.7, "Li": 4.2, "Ga": 19.6, "Sb": 53.1}}, "ground_state": {"method": "r²SCAN+rVV10", "program": "our DFT code", "energy_above_hull_meV_per_atom": 0, "magnetic_order": "none"}, "run_times": {"this_property": ["Our DFT code, r²SCAN+rVV10 single point with Bader charges (12 atoms, 120 k-points): 32 s on 4 vCPUs (Intel Xeon)."]}}